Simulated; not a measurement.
{"fragment": "N2", "formula": "N2", "face": "Rh(111)", "about": "Part of a network of reactions for the thermal atomic layer deposition of Rh on itself. The slab was cut from the crystal at rev-vdW-DF2's lattice (a = 3.811 Å), and is 6.6 Å thick, with its lowest 50% of atoms held. In rev-vdW-DF2's tests of this slab with Cl, CO and an adatom, a finer k-mesh than the energies' moved an energy of adsorption by up to 0.01 eV (0.6%), a wider cell (where the site was the same) by 0.04 eV (2.1%), and more held layers by 0.06 eV (3.0%), where the percentages are of those energies' mean size. The clean slab has no moment in rev-vdW-DF2, but r²SCAN+rVV10 has a magnetic state that is 3 meV an atom lower, which isn't used.", "method": "Plane-wave PAW DFT. rev-vdW-DF2 made the structures and vibrations, from starts that learned potentials proposed, and r²SCAN+rVV10, optB88-vdW and RPBE are single points on those structures. optB88-vdW is close kin to rev-vdW-DF2, so their agreement shows little, and RPBE has no dispersion, so it binds large fragments too weakly. A star marks what is adsorbed. Each fragment is alone in its cell on a clean face, where a film that grows is crowded and rough. Energies are electronic, with no zero-point energy unless they say so. The slab is Rh64, with its lowest 32 atoms held, in a cell of 1.01 nm² by 22.5 Å, with a dipole correction. Its k-mesh is 2×2 shifted for structures and 3×3 shifted for energies, which are extrapolated from a Gaussian smearing of 0.2 eV. Each energy had a search for lower electronic states. rev-vdW-DF2's also tested for a magnet, and the other methods have spin only where it found one. Free molecules and solids were relaxed in rev-vdW-DF2 too, in cells and meshes of their own, and each method has one cutoff for them and the slab. Atoms count as bonded within 1.22 times the sum of their covalent radii plus 0.1 Å, and hollows of different stacking aren't told apart. Wavenumbers are with the slab held still, so by the reduced mass the stretch of a bond to one of its atoms is too low, by up to about half where that atom is much the lighter.", "search": "The learned potential PET-MAD relaxed 40 starts, which were made by docking it at random sites. It then tried 16 changes to the lowest. Another learned potential relaxed 48 more starts. DFT relaxed 5 of the proposed structures.", "known_errors": ["Against 9 binding energies of H, O and small molecules on Ru, Rh and Ir, derived from measurements, the mean absolute error was 0.33 eV (29% of the mean size) in rev-vdW-DF2, 0.49 (43%) in r²SCAN+rVV10, 0.33 (29%) in optB88-vdW and 0.29 (25%) in RPBE. In rev-vdW-DF2, all of them were too strong. RPBE's error is mostly that of NH₃ and two alkanes, which it binds too weakly or not at all. In rev-vdW-DF2, 7 differences between them of over 0.2 eV (0.61 on average) were 25% off, and 100% had the right sign. So rev-vdW-DF2 missed our pass mark (0.2 eV and 25%, with differences under 50% off and 85% right in sign). Trends between faces are barely tested. No measured case had a halogen, a precursor or a large ligand, or was on Mo or a compound.", "A random 75 early fragments were searched again, about three times as hard and from another seed. In rev-vdW-DF2 that found a state over 0.1 eV lower (3% of a mean formation energy) in 6 of them, by at most 0.8 eV. The larger ones among them had had about 50 to 65 starts on PET-MAD, where later ones have 112."], "adsorption_energy_eV": {"reaction": "N2(g) → N2*", "rev-vdW-DF2": -0.64, "r²SCAN+rVV10": -0.76, "optB88-vdW": -0.63, "RPBE": -0.21, "range": "0.55 eV, 98% of their mean size (0.13 eV without RPBE)", "signs": "agree"}, "formation_energy_eV": {"reaction": "2 NH3(g) → N2* + 3 H2(g)", "rev-vdW-DF2": 1.05, "r²SCAN+rVV10": 1.23, "optB88-vdW": 0.92, "RPBE": 1.4, "range": "0.48 eV, 42% of their mean size (0.31 eV without RPBE)", "signs": "agree"}, "desorption": {"about": "Whole, by detailed balance with an ideal gas, assuming that every collision sticks with no barrier, on 15 sites a nm². It may react sooner. The adsorbate's atoms vibrate harmonically on a rigid slab, with imaginary modes and those under 50 cm⁻¹ raised to that, which understates the entropy of what is loosely bound.", "°C": [200, 300, 400], "rev-vdW-DF2_zero_point_change_on_adsorbing_eV": 0.06, "free_energy_of_adsorption_at_10_Pa_eV": {"rev-vdW-DF2": [0.46, 0.68, 0.9], "r²SCAN+rVV10": [0.34, 0.56, 0.77], "optB88-vdW": [0.47, 0.69, 0.9]}, "log10_rate_constant_per_s": {"rev-vdW-DF2": [9.1, 10.1, 10.8], "r²SCAN+rVV10": [7.8, 9.0, 9.9], "optB88-vdW": [9.2, 10.2, 10.9], "range": [1.4, 1.2, 1.0]}, "unbound_at_this_structure_or_too_weakly_bound_for_a_rate_in": ["RPBE"]}, "in_rev-vdW-DF2": {"bonded": "N to 1 Rh", "bonds_to_the_slab_Å": {"N2–Rh(s)": [1.93]}, "own_bonds_Å": {"N1–N2": 1.12}, "bader_charge_e": -0.17, "bader_charges_e": {"N1": 0.06, "N2": -0.23}, "work_function_eV": {"clean": 5.43, "with_it": 5.45}, "d_band_centre_of_the_bonded_atoms_when_clean_eV": -1.77, "largest_move_of_a_slab_atom_Å": 0.17, "wavenumbers_cm-1": "62 63 330 331 341 2161", "poses_and_their_eV_above_it_on_the_structures_mesh": [["N to 1 Rh", 0.0], ["N to 1 Rh (×2)", 0.45]], "structure_Å": "N1 0.00 0.00 3.22; N2 0.00 0.00 2.10; Rh(s) 0.01 -0.01 0.17"}, "run_times": ["a search for a fragment's poses with the learned potential PET-MAD (66 atoms): 75 s on 16 vCPUs (AMD EPYC).", "relaxations with a learned potential, and not DFT (66 atoms): 6 s on one shared H100.", "rev-vdW-DF2 relaxation of a slab, 6 runs (64 to 66 atoms): 27 to 90 s each on 16 vCPUs (AMD EPYC).", "rev-vdW-DF2 single point on a slab, with a search for lower electronic states, 3 runs (64 to 66 atoms): 21 to 254 s each on 16 vCPUs (AMD EPYC).", "r²SCAN+rVV10 single point on a slab, with a search for lower electronic states, 2 runs (64 to 66 atoms): 99 to 103 s each on 16 vCPUs (AMD EPYC).", "optB88-vdW single point on a slab, with a search for lower electronic states, 2 runs (64 to 66 atoms): 32 to 43 s each on 16 vCPUs (AMD EPYC).", "RPBE single point on a slab, with a search for lower electronic states, 2 runs (64 to 66 atoms): 26 s each on 16 vCPUs (AMD EPYC).", "rev-vdW-DF2 force constants of an adsorbate by finite differences in the DFT code (66 atoms): 163 s on 16 vCPUs (AMD EPYC)."]}